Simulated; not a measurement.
{"reaction": "ScCp3 → ScCp2 + Cp", "what": "Loss of Cp from tris(cyclopentadienyl)scandium as a radical, in the gas", "ligands": {"Cp": "cyclopentadienyl"}, "about": "Each species is calculated as one uncharged molecule in vacuum, in its lowest form found, whatever its form in a real solid, liquid or vapour. Molecules are chosen to fill series, and some have never been made.", "series": ["Loss of Cp from MCp3 as a radical, in the gas", "Loss of X from ScCp2X as a radical, in the gas", "Loss of X from ScX3 as a radical, in the gas"], "method": {"program": "The DFT code, in Gaussian basis sets, with all electrons and scalar relativity (X2C).", "structures": "Shapes, conformers and spins were searched with the learned potential OrbMol-v2. The lowest few of each spin were then relaxed in PBE0-D3(BJ), which also gave the harmonic vibrations. That used x2c-TZVPPall on C and H, and the energies' basis on other atoms.", "energies": "Single points on those structures, each with a search for lower electronic states, in x2c-TZVPPall (quadruple zeta from K on) with added diffuse functions, and with no counterpoise correction. Open shells are unrestricted, and so is a singlet where that lowers it. Each species has the spin that is lowest in ωB97M-V, which is the main method. ωB97M(2) is a double hybrid. Its second-order term can fail badly for a partly filled d shell, above all in the first row.", "CCSD(T)": "On restricted Hartree–Fock orbitals, in x2c-TZVPPall, plus MP2's change on going to x2c-QZVPPall with added diffuse functions. Hf to Hg instead have cc-pwCVTZ-PP and cc-pwCVQZ-PP, with core potentials. The valence is correlated, with any shells just under it, and the rest is frozen. It isn't extrapolated to a complete basis.", "thermal_terms": "An ideal gas at 1 bar, of rigid rotors with PBE0-D3(BJ)'s unscaled harmonic vibrations. The entropy of modes under about 100 cm⁻¹ is damped by Grimme's formula. Only one conformer counts, so entropies and free energies of floppy molecules are rough. All the methods share these terms, and the spin–orbit shift.", "charges_and_bond_orders": "Intrinsic charges and spin populations come from the DFT code's own form of intrinsic atomic orbitals, and bond orders are Wiberg–Mayer indices in similar orbitals.", "spin_orbit_coupling": "Only degenerate radicals' first-order lowering is counted, from their PBE0 orbitals, or for a free atom from the DFT code's built-in PBE atom."}, "check_against_measurements": "This reaction counts as unchecked, as the check had too few cases like it. On 30 measured transition metals' bond enthalpies (nearly all to F, Cl or methyl, and none of them to Zr or Hf), ωB97M-V is off by a mean of 18 kJ/mol (4.8%), and passes the marks that were set beforehand.", "check_of_the_search": "Of 139 random reactions that were searched again, with 2.5 times the effort and other random starts, 0 of 263 species and 2 of 32 saddles came out over 4 kJ/mol lower. The largest fall in a barrier was 41 kJ/mol (13%). The reaction enthalpies moved by a mean of 0.1 kJ/mol (0.04%). That leaves out 1 whose repeat hadn't ended.", "products_less_reactants": {"enthalpy_at_298_K_kJ_per_mol": {"ωB97M-V": 296.8, "PBE0-D3(BJ)": 288.8, "r²SCAN-D4": 291.0, "ωB97M(2)": 318.9, "CCSD(T)": 316.9}, "agreement": "The 5 values agree on its sign. They span 30 kJ/mol, or 10% of ωB97M-V's.", "its_parts_kJ_per_mol": {"ωB97M-V electronic energy": 315.9, "spin–orbit shift": -0.6, "PBE0-D3(BJ) zero-point energy": -24.3, "heating to 298 K": 5.7}, "PBE0-D3(BJ)_entropy_at_298_K_J_per_mol_K": 233, "ωB97M-V_Gibbs_energy_at_1_bar_kJ_per_mol": {"298 K": 227, "500 K": 182, "700 K": 139}, "D3(BJ)_dispersion's_part_of_PBE0's_value_kJ_per_mol": 31.8}, "the_broken_bond_in_PBE0-D3(BJ)": {"ligand": "Cp", "binds": "by 5 of its 5 possible donor atoms", "distances_Å": {"Sc–C": [2.518, 2.518, 2.569, 2.569, 2.638]}, "sum_of_those_bonds'_orders": 0.97, "ligand's_intrinsic_charge_e": -0.44, "ligand's_Bader_charge_e": -0.61, "electronic_energy_to_part_the_unrelaxed_fragments_kJ_per_mol": 397, "their_relaxation_afterwards_kJ_per_mol": {"the rest": -73, "the ligand": -15}}, "ceilings_on_the_rate": {"method": "A rough ceiling, as no path was searched: the equilibrium constant, times the rate at which the two products would rejoin if every collision of hard spheres 5 Å across did so, and at most kT/h. A barrier to rejoining, a change of spin or the need to line up makes the real rate lower, perhaps by powers of ten. It's the forward rate alone, in the high-pressure limit, so a small molecule at a reactor's pressure can be far slower, and a surface far faster. The rates aren't checked against measurements, and an error of 10 kJ/mol changes one 8-fold at 300 °C. The methods share their entropies, whose error can be tenfold too, and isn't in the spread.", "200 °C": {"log10_of_the_rate_per_s": {"PBE0-D3(BJ)": -10.2, "r²SCAN-D4": -10.4, "ωB97M(2)": -13.5, "CCSD(T)": -13.3}, "spread_across_methods_in_powers_of_ten": 3.3, "in_ωB97M-V": {"set_by": "the products' parting", "ΔH_kJ_per_mol": 297, "log10_of_the_prefactor_of_exp(−ΔH/RT)_per_s": 21.7}}, "300 °C": {"log10_of_the_rate_per_s": {"PBE0-D3(BJ)": -4.7, "r²SCAN-D4": -4.9, "ωB97M(2)": -7.5, "CCSD(T)": -7.3}, "spread_across_methods_in_powers_of_ten": 2.7, "in_ωB97M-V": {"set_by": "the products' parting", "ΔH_kJ_per_mol": 296, "log10_of_the_prefactor_of_exp(−ΔH/RT)_per_s": 21.5}}, "400 °C": {"log10_of_the_rate_per_s": {"PBE0-D3(BJ)": -0.9, "r²SCAN-D4": -1.1, "ωB97M(2)": -3.3, "CCSD(T)": -3.1}, "spread_across_methods_in_powers_of_ten": 2.3, "in_ωB97M-V": {"set_by": "the products' parting", "ΔH_kJ_per_mol": 296, "log10_of_the_prefactor_of_exp(−ΔH/RT)_per_s": 21.4}}}, "species": [{"species": "ScCp3", "name": "tris(cyclopentadienyl)scandium", "formula": "C15H15Sc", "spin": "singlet", "starts_relaxed": {"by the learned potential": 32, "by DFT, until clearly higher": 1}, "in_PBE0-D3(BJ)": {"bonds_to_the_centre": [{"ligand": "Cp", "count": 3, "binds": "by 5 of its 5 possible donor atoms", "distances_Å": {"Sc–C": [2.517, 2.517, 2.569, 2.569, 2.638]}, "sum_of_those_bonds'_orders": 0.98, "ligand's_intrinsic_charge_e": -0.44}], "angles_degrees": {"Cp–Sc–Cp": [120]}, "centre's_charge_e": {"intrinsic": 1.33, "Bader": 1.83}, "dipole_moment_D": 0.0, "highest_filled_level_eV": -5.31, "orbital_gap_eV": 3.8, "zero_point_energy_kJ_per_mol": 664.6, "entropy_at_298_K_J_per_mol_K": 475, "strongest_harmonic_infrared_bands_[cm⁻¹,km/mol]": [[308, 135], [808, 490], [818, 105], [930, 18], [1045, 78]], "atoms_Å": "Sc 0.000 0.000 0.000; C 0.573 0.477 2.404; C 1.081 1.593 1.701; C -0.010 2.336 1.226; C -1.188 1.654 1.567; C -0.828 0.514 2.320; H 1.165 -0.263 2.918; H 2.124 1.851 1.591; H 0.049 3.241 0.644; H -2.195 1.967 1.334; H -1.515 -0.192 2.758; C 1.041 -2.256 0.654; C 0.687 -2.315 -0.714; C -0.713 -2.279 -0.800; C -1.227 -2.198 0.514; C -0.144 -2.229 1.405; H 2.046 -2.275 1.049; H 1.378 -2.385 -1.538; H -1.301 -2.315 -1.702; H -2.273 -2.164 0.784; H -0.208 -2.176 2.479; C 0.843 1.783 -1.565; C 1.283 0.574 -2.150; C 0.156 -0.109 -2.631; C -0.985 0.631 -2.287; C -0.558 1.818 -1.649; H 1.479 2.542 -1.140; H 2.311 0.256 -2.249; H 0.162 -1.067 -3.124; H -2.008 0.364 -2.509; H -1.201 2.609 -1.300"}}, {"species": "ScCp2", "name": "bis(cyclopentadienyl)scandium", "formula": "C10H10Sc", "spin": "doublet", "⟨S²⟩_in_ωB97M-V": 0.751, "starts_relaxed": {"by the learned potential": 32, "by DFT, until clearly higher": 2}, "in_PBE0-D3(BJ)": {"bonds_to_the_centre": [{"ligand": "Cp", "count": 2, "binds": "by 5 of its 5 possible donor atoms", "distances_Å": {"Sc–C": [2.399, 2.401, 2.453, 2.457, 2.49]}, "sum_of_those_bonds'_orders": 1.05, "ligand's_intrinsic_charge_e": -0.58}], "angles_degrees": {"Cp–Sc–Cp": [179]}, "centre's_charge_e": {"intrinsic": 1.16, "Bader": 1.52}, "centre's_intrinsic_spin_population": 0.86, "dipole_moment_D": 0.36, "highest_filled_level_eV": -3.63, "orbital_gap_eV": 2.68, "zero_point_energy_kJ_per_mol": 435.0, "entropy_at_298_K_J_per_mol_K": 422, "strongest_harmonic_infrared_bands_[cm⁻¹,km/mol]": [[394, 21], [748, 80], [790, 176], [1004, 65], [1029, 53]], "atoms_Å": "Sc 0.000 0.000 0.000; C -1.691 0.811 1.496; C -2.271 -0.244 0.739; C -1.635 -1.451 1.122; C -0.672 -1.145 2.106; C -0.701 0.245 2.338; H -1.988 1.849 1.474; H -3.087 -0.151 0.038; H -1.858 -2.436 0.740; H -0.018 -1.855 2.593; H -0.088 0.781 3.047; C 0.988 1.532 -1.558; C 2.082 0.999 -0.831; C 2.183 -0.373 -1.136; C 1.160 -0.701 -2.049; C 0.415 0.475 -2.316; H 0.682 2.568 -1.576; H 2.735 1.550 -0.170; H 2.915 -1.058 -0.733; H 0.986 -1.676 -2.480; H -0.405 0.562 -3.012"}}, {"species": "Cp", "name": "cyclopentadienyl radical", "formula": "C5H5", "smiles": "[CH]1C=CC=C1", "spin": "doublet", "⟨S²⟩_in_ωB97M-V": 0.767}], "run_times": ["search over shapes, conformers and spins, with the learned potential OrbMol-v2, 3 runs (10 to 31 atoms): 20 to 252 s each on 4 vCPUs (AMD EPYC).", "PBE0-D3(BJ) relaxations and vibrations, in the DFT code (31 atoms): 210 s on 16 vCPUs (AMD EPYC).", "single points in four functionals, with PBE0's charges and bond orders, in the DFT code (31 atoms): 160 s on 16 vCPUs (AMD EPYC).", "PBE0-D3(BJ) relaxations and vibrations, in the DFT code (21 atoms): 555 s on 8 vCPUs (AMD EPYC).", "single points in four functionals, with PBE0's charges and bond orders, in the DFT code (21 atoms): 391 s on 8 vCPUs (AMD EPYC).", "PBE0-D3(BJ) relaxations and vibrations, in the DFT code (10 atoms): 28 s on 4 vCPUs (AMD EPYC).", "single points in four functionals, with PBE0's charges and bond orders, in the DFT code (10 atoms): 54 s on 4 vCPUs (AMD EPYC).", "CCSD(T) in a triple-zeta basis, and MP2 in a quadruple-zeta one, in the DFT code (31 atoms): 113 s on one H100.", "CCSD(T) in a triple-zeta basis, and MP2 in a quadruple-zeta one, in the DFT code (21 atoms): 139 s on one H200.", "CCSD(T) in a triple-zeta basis, and MP2 in a quadruple-zeta one, in the DFT code (10 atoms): 66 s on 8 vCPUs (AMD EPYC).", "PBE0-D3(BJ) single points of the two unrelaxed fragments, in the DFT code (21 atoms): 22 s on 8 vCPUs (AMD EPYC)."]}